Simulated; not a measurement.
{"formula": "Y2GaSi", "space_group": "P2_1/m", "property": "electric field gradients and quadrupole couplings", "method": {"name": "r²SCAN", "program": "dft", "known_error": "In our tests on 74 crystals, none a known magnet or with a U, 83 quadrupole couplings lay typically 10% from the measured ones, but small ones can be far off, and in four salts with nearly degenerate d orbitals Fe's Mössbauer splittings were mostly 1.6 to 3 times too large."}, "notes": ["The gradients are for atoms at rest. Vzz is the tensor's principal value of largest size. A coupling is the size of eQVzz/h, for the isotope's tabulated quadrupole moment Q (Stone, IAEA, INDC(NDS)-0833, 2021). A site's number counts its element's sites in the structure's order.", "The gradients are those of the magnetic state, whose order, uneven filling of the orbitals or slight distortion can give a site a gradient or an asymmetry that the structure's symmetry forbids. Where it makes a site's atoms differ, the largest is given. An NQR line leaves out the hyperfine field of that order, which would split it."], "caution": "Some of these results are doubtful; see the notes after them.", "values": {"sites": {"Y1": {"Vzz_1e21_V_per_m2": 1.8, "asymmetry": 0.56}, "Y2": {"Vzz_1e21_V_per_m2": -1.85, "asymmetry": 0.77}, "Ga": {"Vzz_1e21_V_per_m2": -4.96, "asymmetry": 0.86, "Vzz_axis": "at 89° to its shortest bond (to Si)", "isotope": "69Ga", "quadrupole_coupling_size_MHz": 20.5, "highest_NQR_line_MHz": 11.5}, "Si": {"Vzz_1e21_V_per_m2": -1.7, "asymmetry": 0.44}}}, "structure": {"cell": {"a": 5.782, "b": 3.947, "c": 8.392, "beta": 107.84}, "sites": [["Y", "2e", 0.2077, 0.25, 0.4277], ["Y", "2e", 0.7143, 0.25, 0.9308], ["Ga", "2e", 0.6382, 0.25, 0.2869], ["Si", "2e", 0.14, 0.25, 0.7875]], "relaxed_in": "r²SCAN", "starting_structure": "a calculated one from the Open Quantum Materials Database"}, "ground_state": {"method": "r²SCAN", "program": "dft", "energy_above_hull_meV_per_atom": 0, "magnetic_order": "antiferromagnetic", "kind_of_order_is_decided_in_this_method": false}, "notes_on_the_results": {"notes": ["By Löwdin's projections, Ga's p orbital along the axis of Vzz holds 0.98 electrons, and the two across it 0.79 each on average. These counts move charge from anions to cations, so they compare only between sites with like neighbours, and to about 0.03 electron. In our tests an imbalance of under 0.2 electron followed the gradient poorly.", "At Y1, Y2 and Si, a coarser mesh of k-points may change the gradient by up to a quarter, or by 0.04 × 10²¹ V/m² where it is small.", "Where the asymmetry is near 1, Vzz's sign and axis say little.", "The remaining notes are on the crystal's structure and ground state.", "The magnetic order is undecided, since the lowest states are too close to rank with confidence. Only some starts reach its moments, and DFT often gives such a metal moments that the real one lacks, so this one's may not be real."]}, "run_times": {"this_property": ["r²SCAN single point with electric field gradients, 2 runs (16 atoms, spin-polarised): 58 s (264 k-points) and 1.9 min (540 k-points) on 16 vCPUs (AMD EPYC).", "r²SCAN single point (16 atoms, 264 k-points, spin-polarised): 80 s on 16 vCPUs (AMD EPYC).", "Together these used 67 vCPU-minutes."]}}